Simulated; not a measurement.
{"formula": "Ba3GaN3", "space_group": "P6_3/m", "property": "electronic permittivity and Born charges", "method": {"name": "HSE06 perturbation theory, with the ions held, on the structure from r²SCAN", "program": "dft", "known_error": "In our tests of HSE06 on 19 crystals without moments, the electronic permittivity was typically 2% from the measured one, and at worst 35% too low."}, "notes": ["The indices and the reflectance, at normal incidence, hold well below the gap and above the vibrations, and the polarisability is by Clausius and Mossotti's relation. A single permittivity is a mean over directions, and the single index and the reflectance follow from the mean electronic permittivity. The principal indices are listed lowest first, and the birefringence is their spread.", "Tensors have x along a and y in the plane of a and b, and a Born tensor is that of the atom at its site's listed position, with a row for each direction of the field.", "The structure's stability wasn't tested in HSE06."], "caution": "Some of these results are doubtful; see the notes after them.", "structure": {"cell": {"a": 8.013, "c": 5.764}, "sites": [["Ba", "6h", 0.3615, 0.0691, 0.25], ["Ga", "2c", "1/3", "2/3", 0.25], ["N", "6h", 0.1085, 0.6914, 0.25]], "relaxed_in": "r²SCAN", "starting_structure": "a calculated one from the Materials Project"}, "values": {"electronic_permittivity": 5.83, "refractive_index": 2.41, "principal_refractive_indices": [2.148, 2.538, 2.538], "birefringence": 0.39, "reflectance_below_the_gap": 0.172, "electronic_polarisability_Å3_per_formula_unit": 23.6, "electronic_permittivity_tensor": [[6.44, 0, 0], [0, 6.44, 0], [0, 0, 4.61]], "born_charges_e": [{"site": "Ba", "mean": 2.55, "tensor": [[1.95, -0.59, 0], [-0.66, 3.23, 0], [0, 0, 2.47]]}, {"site": "Ga", "mean": 1.45, "tensor": [[2.34, 0.07, 0], [-0.07, 2.34, 0], [0, 0, -0.35]]}, {"site": "N", "mean": -3.03, "tensor": [[-3.41, -0.26, 0], [-0.16, -3.33, 0], [0, 0, -2.36]]}]}, "ground_state": {"method": "r²SCAN", "program": "dft", "energy_above_hull_meV_per_atom": 0, "magnetic_order": "none"}, "notes_on_the_results": {"notes": ["Where the gap without exact exchange is narrow or closed, as it is here, HSE06's electronic permittivity can be far off.", "The remaining notes are on the crystal's structure and ground state.", "At its size, the gap in r²SCAN is typically 20 to 40% too narrow, by our tests, and can be under half the real one."]}, "run_times": {"this_property": ["HSE06 single point (14 atoms, 36 k-points): 19 s on 16 vCPUs (AMD EPYC).", "HSE06 DFPT permittivity and Born charges with their ground state (14 atoms, 36 k-points, 4×4×4 k-mesh for the field's response in a reduced basis, 8×8×8 k-mesh for the sum of the electric susceptibility, 2×2×2 k-mesh for the exact exchange in that response): 22 min on 32 vCPUs (AMD EPYC).", "Together these used 12 vCPU-hours."]}}